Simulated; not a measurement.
{"material": "amorphous SiO₂/largely crystalline HfO₂ with an oxide layer of 75% W and 25% Rb", "family": "dipole layers between amorphous silica and largely crystalline hafnia", "design": {"dopant": "W", "codopant": "Rb", "share": 25}, "added_cations_1e14_per_cm2": {"Rb": 1.81, "W": 5.44}, "method": "Learned potentials made this structure. NEP89 quenched the two films, and PET-MAD relaxed them, and then, with every mass set to 25 u, melted the middle of the stack at 5000 K, held it at 3200 K for 4.5 ps, cooled it to 1400 K in 9 ps and then to 100 K, and relaxed it. r²SCAN at 500 eV (PAW, Γ point, dipole correction) then relaxed it for up to 12 steps, towards 0.12 eV/Å. Atoms tagged 0 stayed where the potentials put them, and those tagged 2 moved as one body. The undoped stacks' and crystalline oxides' values were calculated beforehand in the DFT code, with the same PAW files. A threshold shift is the vacuum step of a blank, which is the same stack with a layer of HfO₂, less this stack's.", "check_against_measurements": "This method missed its check: for six elements, differences between mean shifts were 0.32 V off, where 0.25 was allowed and predicting no change gives 0.44. That supports a large change's direction, and not its size. The other quantities are unchecked. No measured shift was compared for Rb. No measured shift was compared for W.", "limits": "There is no silicon channel, gate metal or fixed charge, and the layer was put at the interface by hand. The potentials have no explicit long-range electrostatics. PET-MAD's energies favour large dipoles more than r²SCAN's do, so it probably exaggerates differences between layers. The slab's free faces can set its gap. The melt's height is fixed by an assumed volume for each oxide, which the added thickness mostly repeats.", "note": "This is one small glass. Its step scatters from glass to glass by 0.6 to 1.2 V, depending on the layer, so only the mean of many is a prediction. A state's shares are as the DFT code divides it among the atoms, and another division would give other shares.", "zero_of_the_shifts": "The blank only adds HfO₂ to HfO₂, which should shift nothing, yet its vacuum step lies 0.26 ± 0.05 V from that of the stack with no layer, for an unknown cause. So the zero of these shifts is unsure by about that much, and those from the blank were mostly more negative than the measured ones.", "threshold_shift_of_all_cells_V": {"mean": -0.943, "standard_error": 0.091, "cells": 125, "mean_from_the_stack_with_no_layer": -0.665}, "r2SCAN": {"vacuum_step_hafnia_less_silica_eV": 0.175, "slab_gap_eV": 2.685, "highest_filled_state_shares": {"O": 0.94, "Si": 0.0, "Hf": 0.05, "W": 0.01, "Rb": 0.0}, "lowest_empty_state_shares": {"O": 0.35, "Si": 0.0, "Hf": 0.06, "W": 0.58, "Rb": 0.0}, "threshold_shift_V": -1.514, "largest_force_left_eV_per_angstrom": 0.38, "dopants": {"Rb": {"effective_coordination_number": 7.03, "oxygen_bond_angstrom": 3.104, "share_of_its_oxygens_on_Si": 0.75, "share_of_its_oxygens_on_Hf": 0.38}, "W": {"effective_coordination_number": 4.69, "oxygen_bond_angstrom": 1.849, "share_of_its_oxygens_on_Si": 0.16, "share_of_its_oxygens_on_Hf": 0.71}}, "Si_O_Si_bridges": 42, "oxygens_on_one_Si": 12, "O_O_bonds": 0}, "structure_from_the_learned_potentials": {"cell_angstrom": [10.5, 10.5, 31.0], "elements": "O Si O O O O Si O O O Si O O O Si O O Si O Si O Si O O O Si O Si Si O Si Si O O O O Si O O O O O Si O O O O O Si Si Si Si O O O O O O O O Si O O Si Si Si O O Si O Si O Hf O O O Hf Hf Hf O O O Hf Hf O O O Hf Hf O O Hf O O O O Hf O O Hf Hf Hf O O O O O O Hf O Hf O O O O O Hf O Hf Hf O Hf O Hf O O O O O O Hf O Hf O O O O O Hf Hf O O O O O O W O W O O O O O O W W Rb O O O O O O W O Rb O W O O", "tags": "101011110110010110111010100010111101110000100001001010100100000101101100222222211122122112121111122112221122211121212121212121212211221212111211111111111111111111111111111", "positions_angstrom": [[8.582, 1.986, 12.82], [9.276, 6.598, 9.076], [2.394, 0.302, 11.345], [2.996, 5.014, 5.359], [6.782, 2.772, 11.085], [0.075, 8.544, 14.528], [9.903, 7.052, 14.478], [0.16, 5.867, 15.251], [1.563, 6.036, 7.09], [8.678, 6.338, 10.545], [1.075, 1.059, 12.063], [9.256, 2.443, 7.644], [2.486, 1.594, 9.083], [7.417, 0.236, 11.236], [8.118, 1.306, 7.532], [4.963, 9.114, 13.631], [3.926, 6.316, 12.174], [5.619, 5.34, 8.63], [4.927, 1.078, 10.42], [3.388, 0.612, 10.088], [8.203, 4.542, 12.476], [3.418, 9.474, 7.613], [10.171, 0.242, 11.696], [8.483, 7.932, 8.558], [6.672, 7.033, 12.66], [4.455, 5.193, 6.062], [5.246, 6.572, 5.7], [1.819, 4.564, 6.426], [4.191, 10.345, 14.462], [4.248, 5.209, 7.72], [4.702, 2.815, 13.699], [1.12, 3.839, 10.473], [8.464, 7.354, 15.151], [0.094, 4.84, 11.21], [0.328, 7.123, 9.022], [4.2, 3.671, 12.371], [8.636, 0.433, 12.314], [2.582, 4.584, 10.538], [0.644, 3.569, 8.931], [4.739, 2.2, 7.776], [10.146, 8.079, 6.648], [4.772, 8.794, 7.037], [9.278, 5.544, 11.827], [6.522, 4.073, 8.111], [7.016, 1.912, 6.498], [3.622, 9.763, 9.216], [6.17, 6.789, 8.158], [4.432, 1.201, 13.555], [5.922, 2.996, 7.02], [5.887, 7.631, 6.784], [6.562, 1.318, 10.377], [8.675, 8.676, 7.132], [5.652, 9.707, 18.637], [8.685, 10.321, 7.181], [1.082, 2.507, 11.36], [0.257, 4.085, 6.323], [2.465, 3.141, 6.948], [9.815, 6.6, 12.912], [2.119, 8.528, 7.466], [7.323, 1.287, 8.947], [10.026, 3.853, 7.777], [3.101, 0.407, 6.88], [5.366, 3.873, 5.76], [3.987, 4.882, 11.307], [0.922, 7.451, 7.529], [7.46, 3.11, 12.527], [1.213, 1.089, 13.642], [9.201, 5.213, 8.177], [0.622, 5.511, 16.768], [5.157, 5.159, 10.185], [3.167, 1.871, 7.628], [7.318, 8.254, 6.294], [9.732, 2.436, 24.111], [8.377, 9.44, 25.572], [3.126, 5.936, 25.582], [8.376, 5.935, 25.573], [9.744, 5.935, 24.105], [7.075, 4.183, 25.211], [9.744, 9.437, 24.103], [9.588, 2.18, 21.896], [7.106, 9.604, 22.186], [6.076, 7.705, 20.979], [1.83, 7.685, 25.212], [7.081, 7.686, 25.203], [1.73, 2.312, 21.435], [8.318, 0.7, 23.622], [5.927, 2.438, 25.64], [8.748, 9.363, 15.296], [8.101, 7.88, 21.512], [3.068, 4.178, 23.631], [0.856, 4.429, 20.451], [1.822, 0.688, 25.219], [1.227, 2.329, 18.769], [4.238, 9.631, 22.043], [7.841, 6.126, 20.219], [2.833, 6.912, 19.694], [5.721, 9.749, 20.77], [0.674, 2.436, 25.641], [5.597, 4.183, 23.827], [3.858, 10.481, 17.896], [2.694, 4.359, 21.589], [4.492, 5.936, 24.109], [0.348, 4.183, 23.828], [5.936, 5.941, 25.631], [1.575, 9.514, 21.436], [6.597, 1.206, 20.681], [3.081, 7.688, 23.627], [5.596, 0.69, 23.827], [4.48, 2.437, 24.118], [1.133, 9.499, 16.848], [2.766, 0.501, 21.549], [4.487, 5.492, 21.843], [5.938, 9.434, 25.633], [4.405, 2.118, 18.135], [5.607, 7.688, 23.815], [1.859, 6.023, 22.114], [7.075, 0.689, 25.21], [7.927, 9.4, 19.835], [4.492, 9.438, 24.111], [0.35, 9.533, 18.879], [3.118, 2.439, 25.6], [0.958, 7.65, 21.693], [8.319, 4.177, 23.623], [5.785, 5.818, 20.357], [0.685, 5.939, 25.636], [9.89, 5.628, 17.818], [3.126, 9.439, 25.583], [4.348, 2.465, 21.826], [0.348, 0.69, 23.828], [3.067, 0.7, 23.632], [3.088, 3.262, 16.825], [9.592, 9.282, 21.981], [1.823, 4.183, 25.218], [8.368, 2.438, 25.591], [0.09, 7.704, 19.779], [0.359, 7.687, 23.818], [1.727, 6.615, 17.241], [8.332, 7.688, 23.618], [8.452, 0.562, 21.452], [9.73, 5.538, 19.8], [9.715, 6.451, 21.86], [0.684, 9.433, 25.634], [6.276, 3.733, 19.918], [9.264, 3.542, 19.571], [3.694, 3.853, 19.839], [3.747, 5.043, 17.286], [5.129, 7.28, 13.324], [10.021, 0.664, 19.892], [4.954, 2.533, 20.033], [2.185, 10.214, 18.97], [4.026, 3.31, 15.069], [2.67, 9.714, 14.461], [4.564, 0.129, 15.99], [3.73, 8.413, 17.421], [2.203, 1.318, 16.311], [1.241, 0.091, 15.417], [0.2, 2.567, 20.149], [6.933, 5.078, 16.527], [8.272, 9.929, 13.491], [6.326, 3.112, 13.699], [1.3, 4.06, 16.674], [5.255, 6.459, 18.603], [5.118, 6.478, 14.841], [4.192, 0.651, 20.034], [7.462, 10.024, 18.031], [9.978, 0.516, 15.471], [1.417, 8.091, 11.703], [9.212, 9.409, 17.556], [3.435, 6.766, 18.063], [7.007, 9.533, 16.341], [7.593, 1.217, 17.974]]}, "structure_after_r2SCAN": {"cell_angstrom": [10.5, 10.5, 31.0], "elements": "O Si O O O O Si O O O Si O O O Si O O Si O Si O Si O O O Si O Si Si O Si Si O O O O Si O O O O O Si O O O O O Si Si Si Si O O O O O O O O Si O O Si Si Si O O Si O Si O Hf O O O Hf Hf Hf O O O Hf Hf O O O Hf Hf O O Hf O O O O Hf O O Hf Hf Hf O O O O O O Hf O Hf O O O O O Hf O Hf Hf O Hf O Hf O O O O O O Hf O Hf O O O O O Hf Hf O O O O O O W O W O O O O O O W W Rb O O O O O O W O Rb O W O O", "tags": "101011110110010110111010100010111101110000100001001010100100000101101100222222211122122112121111122112221122211121212121212121212211221212111211111111111111111111111111111", "positions_angstrom": [[8.636, 1.929, 12.807], [9.276, 6.598, 9.076], [2.425, 0.298, 11.3], [2.996, 5.014, 5.359], [6.864, 2.769, 11.068], [0.36, 8.666, 14.25], [10.272, 7.146, 14.394], [0.731, 6.086, 15.11], [1.563, 6.036, 7.09], [8.709, 6.344, 10.556], [1.106, 1.063, 11.988], [9.256, 2.443, 7.644], [2.486, 1.594, 9.083], [7.442, 0.215, 11.214], [8.118, 1.306, 7.532], [5.186, 9.049, 13.423], [4.009, 6.282, 12.182], [5.619, 5.34, 8.63], [4.959, 1.096, 10.374], [3.421, 0.626, 10.073], [8.382, 4.494, 12.453], [3.418, 9.474, 7.613], [10.209, 0.258, 11.582], [8.483, 7.932, 8.558], [6.799, 6.803, 12.794], [4.455, 5.193, 6.062], [5.246, 6.572, 5.7], [1.819, 4.564, 6.426], [4.43, 10.336, 14.205], [4.248, 5.209, 7.72], [4.832, 2.769, 13.605], [1.182, 3.855, 10.446], [8.887, 7.377, 15.184], [0.188, 4.9, 11.141], [0.328, 7.123, 9.022], [4.286, 3.64, 12.306], [8.698, 0.391, 12.256], [2.655, 4.575, 10.491], [0.644, 3.569, 8.931], [4.739, 2.2, 7.776], [10.146, 8.079, 6.648], [4.772, 8.794, 7.037], [9.387, 5.566, 11.816], [6.522, 4.073, 8.111], [7.016, 1.912, 6.498], [3.622, 9.763, 9.216], [6.17, 6.789, 8.158], [4.681, 1.167, 13.271], [5.922, 2.996, 7.02], [5.887, 7.631, 6.784], [6.589, 1.315, 10.385], [8.675, 8.676, 7.132], [6.124, 9.78, 18.532], [8.685, 10.321, 7.181], [1.11, 2.525, 11.318], [0.257, 4.085, 6.323], [2.465, 3.141, 6.948], [9.977, 6.608, 12.876], [2.119, 8.528, 7.466], [7.323, 1.287, 8.947], [10.026, 3.853, 7.777], [3.101, 0.407, 6.88], [5.366, 3.873, 5.76], [4.043, 4.865, 11.296], [0.922, 7.451, 7.529], [7.574, 3.1, 12.498], [1.3, 1.095, 13.542], [9.201, 5.213, 8.177], [1.147, 5.654, 16.635], [5.207, 5.172, 10.18], [3.167, 1.871, 7.628], [7.318, 8.254, 6.294], [10.081, 2.543, 23.924], [8.726, 9.547, 25.385], [3.475, 6.043, 25.394], [8.726, 6.042, 25.386], [10.094, 6.042, 23.917], [7.424, 4.29, 25.024], [10.094, 9.544, 23.916], [9.94, 2.285, 21.666], [7.457, 9.686, 22.043], [6.436, 7.812, 20.713], [2.179, 7.792, 25.024], [7.431, 7.793, 25.016], [2.072, 2.364, 21.237], [8.667, 0.807, 23.434], [6.276, 2.545, 25.452], [9.011, 9.403, 15.21], [8.442, 7.955, 21.342], [3.418, 4.285, 23.443], [1.228, 4.491, 20.314], [2.171, 0.795, 25.032], [1.702, 2.442, 18.554], [4.549, 9.679, 21.881], [8.213, 6.199, 20.056], [3.964, 6.661, 19.384], [6.058, 9.837, 20.64], [1.023, 2.543, 25.454], [5.946, 4.29, 23.64], [4.403, 10.391, 17.608], [3.129, 4.478, 21.365], [4.841, 6.043, 23.922], [0.698, 4.29, 23.641], [6.286, 6.048, 25.444], [1.939, 9.649, 20.947], [6.945, 1.295, 20.496], [3.43, 7.795, 23.44], [5.945, 0.797, 23.64], [4.829, 2.544, 23.931], [1.401, 9.369, 16.601], [3.141, 0.616, 21.386], [4.927, 5.495, 21.602], [6.287, 9.542, 25.446], [4.905, 2.049, 17.948], [5.956, 7.795, 23.628], [2.366, 6.252, 21.659], [7.424, 0.796, 25.023], [8.346, 9.518, 19.761], [4.841, 9.545, 23.924], [0.871, 9.571, 18.762], [3.467, 2.546, 25.412], [1.321, 7.824, 21.543], [8.668, 4.284, 23.435], [6.105, 5.972, 20.011], [1.034, 6.046, 25.448], [10.416, 5.796, 17.67], [3.475, 9.546, 25.396], [4.703, 2.508, 21.634], [0.697, 0.797, 23.641], [3.416, 0.807, 23.445], [3.313, 3.158, 16.812], [9.985, 9.374, 21.808], [2.173, 4.29, 25.03], [8.718, 2.545, 25.403], [0.585, 7.732, 19.602], [0.708, 7.794, 23.631], [2.373, 6.611, 17.116], [8.681, 7.795, 23.43], [8.82, 0.656, 21.279], [10.136, 5.637, 19.642], [10.113, 6.562, 21.677], [1.033, 9.54, 25.447], [6.558, 3.851, 19.674], [9.704, 3.624, 19.303], [3.95, 3.741, 19.589], [4.296, 4.875, 17.027], [5.239, 7.199, 13.345], [10.477, 0.756, 19.685], [5.332, 2.557, 19.816], [2.686, 10.13, 18.506], [4.121, 3.132, 14.971], [2.916, 9.74, 14.214], [4.912, 0.159, 15.683], [4.372, 8.371, 17.084], [2.446, 1.258, 16.132], [1.471, 0.038, 15.26], [0.605, 2.631, 19.926], [7.442, 4.792, 16.24], [8.406, 9.841, 13.406], [6.435, 3.174, 13.651], [1.679, 4.146, 16.492], [6.063, 6.395, 18.032], [5.111, 6.528, 14.924], [4.505, 0.68, 19.878], [7.946, 10.152, 17.968], [10.213, 0.523, 15.419], [1.611, 8.104, 11.641], [9.594, 9.407, 17.507], [4.228, 6.651, 17.644], [7.373, 9.772, 16.269], [8.149, 1.343, 17.949]]}, "run_times": ["melt and quench of 2 cells with the learned potential PET-MAD, 64 runs (171 atoms): 2,789 to 5,677 s each on 4 vCPUs (AMD EPYC, Intel Xeon).", "r²SCAN relaxation, 128 runs (171 atoms): 146 to 1,477 s each on 16 vCPUs (AMD EPYC, Intel Xeon).", "HSE06 single point, 4 runs (171 atoms): 483 to 1,180 s each on 16 vCPUs (AMD EPYC, Intel Xeon)."]}